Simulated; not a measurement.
{"formula": "Ba3Fe2O5Br2", "space_group": "I2_13", "property": "magnetic ground state among collinear orders", "method": {"name": "r²SCAN+U (U = 2.5 eV on Fe)", "program": "dft", "known_error": "On oxides and halides with a U in our tests, it told rightly whether a magnet has a net moment or is an antiferromagnet in 158 of 184, missed measured ordered moments by 0.3 μB on average, and gave an order to 10 of 11 that really have none. Its competing phases and elements may have used one too. Put on one zero, their energies agreed within 0.13 meV per atom in nine of ten, but about one magnetic run in fifty ended in another state."}, "notes": ["The moments are spins alone, and a site's is that within a sphere whose radius is about 0.4 of its atom's shortest bond.", "A label such as O1 counts that element's sites, in the structure's order.", "In our tests on oxides, the gap in r²SCAN with a U missed measured ones by 0.5 eV on average, and was about as often too wide as too narrow."], "caution": "Some of these results are doubtful; see the notes after them.", "values": {"magnetic_order": "antiferromagnetic", "kind_of_order_is_decided_in_this_method": true, "net_moment_μB_per_formula_unit": 0.0, "site_moments_μB": {"Fe": [3.66, -3.66], "O1": [0.21, -0.21]}, "list_of_orders": [{"order": "the ground state's order (spins opposed in all of the Fe–Fe pairs at 3.68 Å)", "energy_meV_per_magnetic_atom": -213}, {"order": "spins opposed in 2/3 of the Fe–Fe pairs at 3.68 Å", "energy_meV_per_magnetic_atom": -145}, {"order": "spins opposed in half of the Fe–Fe pairs at 3.68 Å", "energy_meV_per_magnetic_atom": -109}, {"order": "spins opposed in 1/3 of the Fe–Fe pairs at 3.68 Å", "energy_meV_per_magnetic_atom": -74}, {"order": "parallel spins", "energy_meV_per_magnetic_atom": 0}]}, "structure": {"cell": {"a": 10.095}, "sites": [["Ba", "12b", 0.4039, 0, 0.25], ["Fe", "8a", 0.095, 0.095, 0.095], ["O", "8a", 0.4896, 0.4896, 0.4896], ["O", "12b", 0.1367, 0, 0.25], ["Br", "8a", 0.3087, 0.3087, 0.3087]], "relaxed_in": "r²SCAN+U (U = 2.5 eV on Fe)", "starting_structure": "a measured one from the Crystallography Open Database"}, "ground_state": {"method": "r²SCAN+U", "program": "dft", "energy_above_hull_meV_per_atom": 0}, "notes_on_the_results": {"notes": ["By their coarse meshes of k-points, the list's energies can be several meV off.", "Spins are opposed in all of the Fe–Fe pairs at 3.67 Å. The pairs that O bridges at over 140° are Fe–O–Fe at 3.67 Å (154°), all opposed.", "This is the lowest state found from six collinear starts. The list's distances and energies, per Fe, are from rougher runs with fewer k-points, on the structure relaxed from parallel spins. With the two compared states relaxed and with the full k-points, this state lies 225 meV per Fe below parallel spins. The list leaves out the state without moments, which lies at +3289."]}}